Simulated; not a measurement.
{"material": "amorphous Si₀.₆Sr₀.₄O₁.₆ on 4H-SiC", "family": "amorphous insulators on GaN and silicon carbide", "design": {"channel": "4H-SiC", "host": "Si", "guest": "Sr", "share": 0.4, "nitrogen": 0}, "what": "one periodic stack of amorphous Si₀.₆Sr₀.₄O₁.₆ and 4H-SiC(0001), with two interfaces", "formula": "Sr16C120H24O76Si144", "method": "Quenched from the melt with the learned potential PET-MAD, and partly relaxed in r²SCAN with the channel's inner planes held. The barriers use this stack's line-up, HSE06 edges for the channel, and dielectric-dependent PBE0 edges for the vibrating glass. The channel is two mirrored halves, whose backs are capped with hydrogen and face each other across a gap.", "check_against_measurements": {"summary": "Barriers for holes were compared with 18 photoemission values from three groups, mostly of simple oxides on GaN. A change of insulator within one group's values was 0.63 eV off, against 1.03 eV for predicting no change, but among the metal oxides alone it was hardly better than predicting no change. Barriers for electrons failed the same check (1.6 eV off, no better than no change), and oxynitrides, the interface's own dipole and the other properties are unchecked.", "properties": {"barrier for holes": {"bar": "missed, with an error in a change of 0.63 eV, where 0.5 was allowed and predicting no change gives 1.03", "least_change_taken_as_resolved": "0.65 eV"}}, "failed": {"barrier for electrons": "an error in a change of 1.63 eV, against a bar of 0.50 and 1.60 for predicting no change"}}, "known_limit": "Against 12 measured cases on GaN and SiC, ten of this method's conduction edges were within about 0.8 eV, as often high as low. MgO's was about 3 eV too low, and that of an oxide of Al and Ti 1.5 eV too high. So a change in the barrier for electrons between insulators was no better than predicting none.", "caveats": ["By our own rule, a cell is partly crystallised if its cations' strongest Bragg peak is over half a perfect crystal's. Glassy ones have 0.15 to 0.4 of it, and some lie between.", "The hybrid's gaps of these glasses can miss those of real films by about 2 eV either way. Silica's is 9.9 eV against a measured 8.9 (Afanas'ev and Stesmans, 2000), and MgO's barriers on GaN are 2.3 eV for holes and 0.1 for electrons, against a measured 1.2 and 2.8 (Supardan and colleagues, 2019)."], "against_photoemission": "This very pair wasn't compared. In the check's SiO₂ on 4H-SiC, the insulator's conduction edge over the channel's valence edge is 0.13 eV above one group's measured value, and the barrier for holes is 0.88 eV above one group's measured value. This design may miss by another amount.", "quench_ps": 13.8, "partly_crystallised": false, "strongest_bragg_peak_of_the_cations": 0.165, "barriers_ev": {"electrons": 2.942, "holes": 1.636}, "r2scan_gap_at_one_k_point_ev": 2.187, "largest_force_left_ev_angstrom": 0.096, "structure_from_learned_potential": {"lattice_angstrom": [[9.228, 5.328, 0.0], [-9.228, 5.328, 0.0], [0.0, 0.0, 47.374]], "sites_fractional": [["Si", 0.0007, 0.5017, 0.578], ["Si", 0.1635, 0.8367, 0.5783], ["Si", 0.9998, 0.0034, 0.5765], ["Si", 0.1684, 0.3382, 0.5782], ["Si", 0.3301, 0.6662, 0.5783], ["Si", 0.3344, 0.1687, 0.5786], ["Si", 0.5059, 0.5007, 0.5784], ["Si", 0.6608, 0.8316, 0.5826], ["Si", 0.5004, 0.0025, 0.5764], ["Si", 0.6667, 0.3331, 0.5776], ["Si", 0.837, 0.6749, 0.5782], ["Si", 0.8336, 0.1694, 0.5771], ["C", 0.1656, 0.67, 0.5651], ["C", 0.332, 0.001, 0.5654], ["C", 0.1685, 0.1711, 0.5656], ["C", 0.3373, 0.5023, 0.5654], ["C", 0.4986, 0.8328, 0.5664], ["C", 0.5006, 0.3328, 0.5649], ["C", 0.6682, 0.6717, 0.5662], ["C", 0.8283, 0.9984, 0.5665], ["C", 0.6677, 0.1687, 0.5634], ["C", 0.8332, 0.5034, 0.5664], ["C", 0.0008, 0.8372, 0.5634], ["C", 0.0005, 0.3349, 0.5646], ["Si", 0.1664, 0.6674, 0.5253], ["Si", 0.3327, 0.0001, 0.5252], ["Si", 0.1673, 0.1678, 0.5253], ["Si", 0.3342, 0.5003, 0.5254], ["Si", 0.5002, 0.8328, 0.5257], ["Si", 0.4999, 0.333, 0.5251], ["Si", 0.667, 0.6684, 0.5258], ["Si", 0.8313, 0.9986, 0.5257], ["Si", 0.6669, 0.1672, 0.5244], ["Si", 0.8334, 0.5007, 0.5256], ["Si", 0.0001, 0.8337, 0.5246], ["Si", 0.0, 0.3335, 0.525], ["C", 0.1667, 0.5, 0.5121], ["C", 0.3333, 0.8333, 0.5121], ["C", 0.1667, 1.0, 0.5121], ["C", 0.3333, 0.3333, 0.5121], ["C", 0.5, 0.6667, 0.5121], ["C", 0.5, 0.1667, 0.5121], ["C", 0.6667, 0.5, 0.5121], ["C", 0.8333, 0.8333, 0.5121], ["C", 0.6667, 1.0, 0.5121], ["C", 0.8333, 0.3333, 0.5121], ["C", 0.0, 0.6667, 0.5121], ["C", 0.0, 0.1667, 0.5121], ["Si", 0.1667, 0.5, 0.4722], ["Si", 0.3333, 0.8333, 0.4722], ["Si", 0.1667, 1.0, 0.4722], ["Si", 0.3333, 0.3333, 0.4722], ["Si", 0.5, 0.6667, 0.4722], ["Si", 0.5, 0.1667, 0.4722], ["Si", 0.6667, 0.5, 0.4722], ["Si", 0.8333, 0.8333, 0.4722], ["Si", 0.6667, 1.0, 0.4722], ["Si", 0.8333, 0.3333, 0.4722], ["Si", 0.0, 0.6667, 0.4722], ["Si", 0.0, 0.1667, 0.4722], ["C", 0.1667, 0.6667, 0.4589], ["C", 0.3333, 0.0, 0.4589], ["C", 0.1667, 0.1667, 0.4589], ["C", 0.3333, 0.5, 0.4589], ["C", 0.5, 0.8333, 0.4589], ["C", 0.5, 0.3333, 0.4589], ["C", 0.6667, 0.6667, 0.4589], ["C", 0.8333, 0.0, 0.4589], ["C", 0.6667, 0.1667, 0.4589], ["C", 0.8333, 0.5, 0.4589], ["C", 0.0, 0.8333, 0.4589], ["C", 0.0, 0.3333, 0.4589], ["Si", 0.1667, 0.6667, 0.419], ["Si", 0.3333, 0.0, 0.419], ["Si", 0.1667, 0.1667, 0.419], ["Si", 0.3333, 0.5, 0.419], ["Si", 0.5, 0.8333, 0.419], ["Si", 0.5, 0.3333, 0.419], ["Si", 0.6667, 0.6667, 0.419], ["Si", 0.8333, 0.0, 0.419], ["Si", 0.6667, 0.1667, 0.419], ["Si", 0.8333, 0.5, 0.419], ["Si", 0.0, 0.8333, 0.419], ["Si", 0.0, 0.3333, 0.419], ["C", 1.0, 0.5, 0.4058], ["C", 0.1667, 0.8333, 0.4058], ["C", 0.0, 0.0, 0.4058], ["C", 0.1667, 0.3333, 0.4058], ["C", 0.3333, 0.6667, 0.4058], ["C", 0.3333, 0.1667, 0.4058], ["C", 0.5, 0.5, 0.4058], ["C", 0.6667, 0.8333, 0.4058], ["C", 0.5, 1.0, 0.4058], ["C", 0.6667, 0.3333, 0.4058], ["C", 0.8333, 0.6667, 0.4058], ["C", 0.8333, 0.1667, 0.4058], ["Si", 1.0, 0.5, 0.3659], ["Si", 0.1667, 0.8333, 0.3659], ["Si", 0.0, 0.0, 0.3659], ["Si", 0.1667, 0.3333, 0.3659], ["Si", 0.3333, 0.6667, 0.3659], ["Si", 0.3333, 0.1667, 0.3659], ["Si", 0.5, 0.5, 0.3659], ["Si", 0.6667, 0.8333, 0.3659], ["Si", 0.5, 1.0, 0.3659], ["Si", 0.6667, 0.3333, 0.3659], ["Si", 0.8333, 0.6667, 0.3659], ["Si", 0.8333, 0.1667, 0.3659], ["C", 0.1667, 0.6667, 0.3526], ["C", 0.3333, 0.0, 0.3526], ["C", 0.1667, 0.1667, 0.3526], ["C", 0.3333, 0.5, 0.3526], ["C", 0.5, 0.8333, 0.3526], ["C", 0.5, 0.3333, 0.3526], ["C", 0.6667, 0.6667, 0.3526], ["C", 0.8333, 0.0, 0.3526], ["C", 0.6667, 0.1667, 0.3526], ["C", 0.8333, 0.5, 0.3526], ["C", 0.0, 0.8333, 0.3526], ["C", 0.0, 0.3333, 0.3526], ["H", 0.1667, 0.6667, 0.33], ["H", 0.3333, 0.0, 0.33], ["H", 0.1667, 0.1667, 0.33], ["H", 0.3333, 0.5, 0.33], ["H", 0.5, 0.8333, 0.33], ["H", 0.5, 0.3333, 0.33], ["H", 0.6667, 0.6667, 0.33], ["H", 0.8333, 0.0, 0.33], ["H", 0.6667, 0.1667, 0.33], ["H", 0.8333, 0.5, 0.33], ["H", 0.0, 0.8333, 0.33], ["H", 0.0, 0.3333, 0.33], ["Si", 0.9994, 0.5041, 0.001], ["Si", 0.1704, 0.8391, 0.9999], ["Si", 0.9952, 0.0018, 0.9996], ["Si", 0.1627, 0.3333, 0.9987], ["Si", 0.3358, 0.669, 0.999], ["Si", 0.3343, 0.1668, 0.9993], ["Si", 0.5013, 0.5095, 0.998], ["Si", 0.6692, 0.8388, 0.0011], ["Si", 0.4995, 0.0021, 0.0008], ["Si", 0.6701, 0.3384, 0.0001], ["Si", 0.8338, 0.6682, 0.0011], ["Si", 0.8316, 0.1674, 0.0006], ["C", 0.1692, 0.6705, 0.0123], ["C", 0.3344, 0.003, 0.0144], ["C", 0.1662, 0.1675, 0.0118], ["C", 0.3315, 0.5002, 0.0123], ["C", 0.5004, 0.8353, 0.0132], ["C", 0.5006, 0.3386, 0.011], ["C", 0.6676, 0.6703, 0.0131], ["C", 0.834, 0.0037, 0.0147], ["C", 0.6661, 0.1696, 0.013], ["C", 0.8334, 0.5025, 0.0149], ["C", 0.0013, 0.837, 0.0123], ["C", 0.9987, 0.3355, 0.0128], ["Si", 0.1675, 0.6676, 0.0529], ["Si", 0.3334, 0.0004, 0.0536], ["Si", 0.1666, 0.1667, 0.0526], ["Si", 0.3329, 0.4998, 0.0526], ["Si", 0.4998, 0.8335, 0.0532], ["Si", 0.5, 0.3346, 0.0524], ["Si", 0.6665, 0.6669, 0.0532], ["Si", 0.8336, 0.0006, 0.0538], ["Si", 0.6666, 0.1673, 0.0532], ["Si", 0.8331, 0.5002, 0.0539], ["Si", 0.0004, 0.8343, 0.053], ["Si", 0.9999, 0.3336, 0.0531], ["C", 0.1667, 0.5, 0.0663], ["C", 0.3333, 0.8333, 0.0663], ["C", 0.1667, 1.0, 0.0663], ["C", 0.3333, 0.3333, 0.0663], ["C", 0.5, 0.6667, 0.0663], ["C", 0.5, 0.1667, 0.0663], ["C", 0.6667, 0.5, 0.0663], ["C", 0.8333, 0.8333, 0.0663], ["C", 0.6667, 1.0, 0.0663], ["C", 0.8333, 0.3333, 0.0663], ["C", 0.0, 0.6667, 0.0663], ["C", 0.0, 0.1667, 0.0663], ["Si", 0.1667, 0.5, 0.1063], ["Si", 0.3333, 0.8333, 0.1063], ["Si", 0.1667, 1.0, 0.1063], ["Si", 0.3333, 0.3333, 0.1063], ["Si", 0.5, 0.6667, 0.1063], ["Si", 0.5, 0.1667, 0.1063], ["Si", 0.6667, 0.5, 0.1063], ["Si", 0.8333, 0.8333, 0.1063], ["Si", 0.6667, 1.0, 0.1063], ["Si", 0.8333, 0.3333, 0.1063], ["Si", 0.0, 0.6667, 0.1063], ["Si", 0.0, 0.1667, 0.1063], ["C", 0.1667, 0.6667, 0.1196], ["C", 0.3333, 0.0, 0.1196], ["C", 0.1667, 0.1667, 0.1196], ["C", 0.3333, 0.5, 0.1196], ["C", 0.5, 0.8333, 0.1196], ["C", 0.5, 0.3333, 0.1196], ["C", 0.6667, 0.6667, 0.1196], ["C", 0.8333, 0.0, 0.1196], ["C", 0.6667, 0.1667, 0.1196], ["C", 0.8333, 0.5, 0.1196], ["C", 0.0, 0.8333, 0.1196], ["C", 0.0, 0.3333, 0.1196], ["Si", 0.1667, 0.6667, 0.1595], ["Si", 0.3333, 0.0, 0.1595], ["Si", 0.1667, 0.1667, 0.1595], ["Si", 0.3333, 0.5, 0.1595], ["Si", 0.5, 0.8333, 0.1595], ["Si", 0.5, 0.3333, 0.1595], ["Si", 0.6667, 0.6667, 0.1595], ["Si", 0.8333, 0.0, 0.1595], ["Si", 0.6667, 0.1667, 0.1595], ["Si", 0.8333, 0.5, 0.1595], ["Si", 0.0, 0.8333, 0.1595], ["Si", 0.0, 0.3333, 0.1595], ["C", 1.0, 0.5, 0.1726], ["C", 0.1667, 0.8333, 0.1726], ["C", 0.0, 0.0, 0.1726], ["C", 0.1667, 0.3333, 0.1726], ["C", 0.3333, 0.6667, 0.1726], ["C", 0.3333, 0.1667, 0.1726], ["C", 0.5, 0.5, 0.1726], ["C", 0.6667, 0.8333, 0.1726], ["C", 0.5, 1.0, 0.1726], ["C", 0.6667, 0.3333, 0.1726], ["C", 0.8333, 0.6667, 0.1726], ["C", 0.8333, 0.1667, 0.1726], ["Si", 1.0, 0.5, 0.2126], ["Si", 0.1667, 0.8333, 0.2126], ["Si", 0.0, 0.0, 0.2126], ["Si", 0.1667, 0.3333, 0.2126], ["Si", 0.3333, 0.6667, 0.2126], ["Si", 0.3333, 0.1667, 0.2126], ["Si", 0.5, 0.5, 0.2126], ["Si", 0.6667, 0.8333, 0.2126], ["Si", 0.5, 1.0, 0.2126], ["Si", 0.6667, 0.3333, 0.2126], ["Si", 0.8333, 0.6667, 0.2126], ["Si", 0.8333, 0.1667, 0.2126], ["C", 0.1667, 0.6667, 0.2259], ["C", 0.3333, 0.0, 0.2259], ["C", 0.1667, 0.1667, 0.2259], ["C", 0.3333, 0.5, 0.2259], ["C", 0.5, 0.8333, 0.2259], ["C", 0.5, 0.3333, 0.2259], ["C", 0.6667, 0.6667, 0.2259], ["C", 0.8333, 0.0, 0.2259], ["C", 0.6667, 0.1667, 0.2259], ["C", 0.8333, 0.5, 0.2259], ["C", 0.0, 0.8333, 0.2259], ["C", 0.0, 0.3333, 0.2259], ["H", 0.1667, 0.6667, 0.2485], ["H", 0.3333, 0.0, 0.2485], ["H", 0.1667, 0.1667, 0.2485], ["H", 0.3333, 0.5, 0.2485], ["H", 0.5, 0.8333, 0.2485], ["H", 0.5, 0.3333, 0.2485], ["H", 0.6667, 0.6667, 0.2485], ["H", 0.8333, 0.0, 0.2485], ["H", 0.6667, 0.1667, 0.2485], ["H", 0.8333, 0.5, 0.2485], ["H", 0.0, 0.8333, 0.2485], ["H", 0.0, 0.3333, 0.2485], ["O", 0.5554, 0.5438, 0.8595], ["Sr", 0.2676, 0.4011, 0.6869], ["Si", 0.1639, 0.5033, 0.6262], ["Sr", 0.7096, 0.8289, 0.8784], ["Sr", 0.2164, 0.9607, 0.7446], ["O", 0.3033, 0.8564, 0.7835], ["O", 0.3363, 0.1437, 0.9648], ["O", 0.071, 0.9981, 0.7078], ["O", 0.996, 0.886, 0.658], ["O", 0.5811, 0.3156, 0.8829], ["O", 0.8411, 0.7511, 0.9067], ["O", 0.7796, 0.8203, 0.7402], ["O", 0.3577, 0.4216, 0.8162], ["O", 0.3502, 0.6699, 0.9646], ["O", 0.9654, 0.9983, 0.9649], ["Sr", 0.2476, 0.655, 0.8989], ["O", 0.8613, 0.7069, 0.6124], ["O", 0.3826, 0.0555, 0.6595], ["Si", 0.145, 0.3545, 0.9309], ["O", 0.0303, 0.2495, 0.8587], ["O", 0.1474, 0.4911, 0.6591], ["O", 0.9197, 0.5979, 0.8109], ["O", 0.6541, 0.0272, 0.7476], ["Si", 0.897, 0.6445, 0.8969], ["Si", 0.2819, 0.9568, 0.8068], ["O", 0.6676, 0.31, 0.6124], ["O", 0.4701, 0.8528, 0.6568], ["O", 0.2995, 0.3432, 0.8692], ["O", 0.7145, 0.5586, 0.6592], ["Si", 0.563, 0.5046, 0.6456], ["Si", 0.6667, 0.1637, 0.6228], ["O", 0.9423, 0.8268, 0.7842], ["O", 0.0614, 0.3759, 0.7201], ["Si", 0.4985, 0.0068, 0.6693], ["O", 0.3359, 0.9936, 0.9187], ["O", 0.1255, 0.0644, 0.8705], ["Sr", 0.8321, 0.7275, 0.6948], ["O", 0.8232, 0.1454, 0.966], ["Si", 0.8398, 0.5106, 0.9539], ["O", 0.6834, 0.8328, 0.678], ["Sr", 0.7797, 0.2415, 0.9069], ["O", 0.3099, 0.4831, 0.9254], ["Si", 0.8412, 0.7279, 0.7572], ["O", 0.4856, 0.0047, 0.9661], ["O", 0.837, 0.6516, 0.9666], ["Sr", 0.3711, 0.1003, 0.8721], ["Si", 0.9504, 0.7703, 0.8168], ["O", 0.5216, 0.0238, 0.6106], ["Sr", 0.905, 0.3191, 0.6777], ["O", 0.0189, 0.4996, 0.6124], ["Si", 0.3448, 0.0025, 0.9517], ["O", 0.6419, 0.8213, 0.6178], ["O", 0.5166, 0.7327, 0.9181], ["Si", 0.1387, 0.2157, 0.8776], ["O", 0.3389, 0.1698, 0.613], ["O", 0.0693, 0.7255, 0.8951], ["O", 0.8926, 0.3713, 0.8374], ["O", 0.4138, 0.0151, 0.829], ["Si", 0.4415, 0.6191, 0.9426], ["O", 0.7404, 0.1087, 0.8622], ["O", 0.1273, 0.8475, 0.8237], ["O", 0.1267, 0.2153, 0.9124], ["Sr", 0.6191, 0.0631, 0.7978], ["Si", 0.3483, 0.1767, 0.647], ["O", 0.1425, 0.3196, 0.9647], ["Si", 0.5773, 0.7832, 0.6515], ["O", 0.8376, 0.506, 0.9205], ["O", 0.8155, 0.172, 0.612], ["O", 0.341, 0.5293, 0.7324], ["O", 0.8134, 0.5571, 0.8687], ["Si", 0.0502, 0.0428, 0.6768], ["O", 0.7479, 0.3271, 0.7891], ["Sr", 0.9001, 0.4667, 0.7502], ["O", 0.1311, 0.5005, 0.7705], ["Si", 0.1799, 0.4241, 0.7468], ["O", 0.4541, 0.3404, 0.658], ["O", 0.0397, 0.402, 0.9173], ["O", 0.2693, 0.0865, 0.7915], ["O", 0.1423, 0.8469, 0.613], ["Sr", 0.0668, 0.9489, 0.9188], ["Si", 0.818, 0.0002, 0.9515], ["Sr", 0.9214, 0.097, 0.7335], ["O", 0.1685, 0.3612, 0.6126], ["O", 0.4838, 0.6018, 0.6546], ["Si", 0.6422, 0.4517, 0.8626], ["O", 0.9598, 0.7142, 0.7368], ["Si", 0.8034, 0.4252, 0.817], ["O", 0.5059, 0.0031, 0.7032], ["Sr", 0.1228, 0.1863, 0.8073], ["O", 0.6835, 0.8578, 0.9668], ["O", 0.2006, 0.1539, 0.6606], ["Sr", 0.5428, 0.7827, 0.7264], ["Sr", 0.4997, 0.3551, 0.781], ["O", 0.5335, 0.4936, 0.6117], ["O", 0.8193, 0.0169, 0.9187], ["O", 0.4862, 0.154, 0.7461], ["Si", 0.3859, 0.4847, 0.848], ["O", 0.1601, 0.2683, 0.7578], ["O", 0.8566, 0.8013, 0.8377], ["Sr", 0.1907, 0.6278, 0.8131], ["O", 0.6495, 0.4022, 0.8296], ["O", 0.6556, 0.1409, 0.6567], ["Si", 1.0, 0.8544, 0.6247], ["O", 0.0019, 0.995, 0.6108], ["O", 0.8724, 0.1384, 0.8121], ["Si", 0.6016, 0.1258, 0.7299], ["O", 0.9631, 0.128, 0.6786], ["O", 0.9831, 0.5112, 0.9667], ["O", 0.7131, 0.566, 0.7635], ["O", 0.6982, 0.3599, 0.9655], ["O", 0.3061, 0.6465, 0.6126], ["O", 0.5081, 0.5423, 0.9639], ["Si", 0.8757, 0.2069, 0.8424], ["O", 0.3365, 0.6041, 0.853], ["O", 0.1931, 0.8629, 0.9653], ["O", 0.7427, 0.2639, 0.7169]]}, "structure_after_r2scan": {"lattice_angstrom": [[9.228, 5.328, 0.0], [-9.228, 5.328, 0.0], [0.0, 0.0, 47.374]], "sites_fractional": [["Si", 0.0001, 0.499, 0.5783], ["Si", 0.163, 0.8331, 0.5781], ["Si", 0.9994, 0.0005, 0.5769], ["Si", 0.1676, 0.3353, 0.5784], ["Si", 0.329, 0.6628, 0.5787], ["Si", 0.3335, 0.165, 0.5789], ["Si", 0.5048, 0.4974, 0.5784], ["Si", 0.6607, 0.8279, 0.5824], ["Si", 0.5, 0.9995, 0.5767], ["Si", 0.6657, 0.3301, 0.5779], ["Si", 0.8355, 0.671, 0.5781], ["Si", 0.8335, 0.167, 0.5772], ["C", 0.1651, 0.6671, 0.5652], ["C", 0.3319, 0.9983, 0.5655], ["C", 0.1678, 0.1683, 0.5658], ["C", 0.3368, 0.4998, 0.5655], ["C", 0.4978, 0.8299, 0.5666], ["C", 0.4995, 0.3297, 0.5651], ["C", 0.6671, 0.6681, 0.5661], ["C", 0.8287, 0.9965, 0.5666], ["C", 0.6672, 0.1662, 0.5635], ["C", 0.8325, 0.5002, 0.5665], ["C", 0.0, 0.8345, 0.5634], ["C", 1.0, 0.3326, 0.5647], ["Si", 0.1664, 0.667, 0.5254], ["Si", 0.3327, 0.9995, 0.5254], ["Si", 0.1672, 0.1674, 0.5255], ["Si", 0.3342, 0.5, 0.5256], ["Si", 0.4998, 0.832, 0.5259], ["Si", 0.4997, 0.3323, 0.5253], ["Si", 0.6668, 0.6678, 0.5258], ["Si", 0.8314, 0.9983, 0.5259], ["Si", 0.6669, 0.1668, 0.5246], ["Si", 0.8332, 0.5, 0.5257], ["Si", 1.0, 0.8333, 0.5246], ["Si", 0.9999, 0.3331, 0.5251], ["C", 0.1667, 0.5, 0.5121], ["C", 0.3333, 0.8333, 0.5121], ["C", 0.1667, 1.0, 0.5121], ["C", 0.3333, 0.3333, 0.5121], ["C", 0.5, 0.6667, 0.5121], ["C", 0.5, 0.1667, 0.5121], ["C", 0.6667, 0.5, 0.5121], ["C", 0.8333, 0.8333, 0.5121], ["C", 0.6667, 1.0, 0.5121], ["C", 0.8333, 0.3333, 0.5121], ["C", 0.0, 0.6667, 0.5121], ["C", 0.0, 0.1667, 0.5121], ["Si", 0.1667, 0.5, 0.4722], ["Si", 0.3333, 0.8333, 0.4722], ["Si", 0.1667, 1.0, 0.4722], ["Si", 0.3333, 0.3333, 0.4722], ["Si", 0.5, 0.6667, 0.4722], ["Si", 0.5, 0.1667, 0.4722], ["Si", 0.6667, 0.5, 0.4722], ["Si", 0.8333, 0.8333, 0.4722], ["Si", 0.6667, 1.0, 0.4722], ["Si", 0.8333, 0.3333, 0.4722], ["Si", 0.0, 0.6667, 0.4722], ["Si", 0.0, 0.1667, 0.4722], ["C", 0.1667, 0.6667, 0.4589], ["C", 0.3333, 0.0, 0.4589], ["C", 0.1667, 0.1667, 0.4589], ["C", 0.3333, 0.5, 0.4589], ["C", 0.5, 0.8333, 0.4589], ["C", 0.5, 0.3333, 0.4589], ["C", 0.6667, 0.6667, 0.4589], ["C", 0.8333, 0.0, 0.4589], ["C", 0.6667, 0.1667, 0.4589], ["C", 0.8333, 0.5, 0.4589], ["C", 0.0, 0.8333, 0.4589], ["C", 0.0, 0.3333, 0.4589], ["Si", 0.1667, 0.6667, 0.419], ["Si", 0.3333, 0.0, 0.419], ["Si", 0.1667, 0.1667, 0.419], ["Si", 0.3333, 0.5, 0.419], ["Si", 0.5, 0.8333, 0.419], ["Si", 0.5, 0.3333, 0.419], ["Si", 0.6667, 0.6667, 0.419], ["Si", 0.8333, 0.0, 0.419], ["Si", 0.6667, 0.1667, 0.419], ["Si", 0.8333, 0.5, 0.419], ["Si", 0.0, 0.8333, 0.419], ["Si", 0.0, 0.3333, 0.419], ["C", 1.0, 0.5, 0.4058], ["C", 0.1667, 0.8333, 0.4058], ["C", 0.0, 0.0, 0.4058], ["C", 0.1667, 0.3333, 0.4058], ["C", 0.3333, 0.6667, 0.4058], ["C", 0.3333, 0.1667, 0.4058], ["C", 0.5, 0.5, 0.4058], ["C", 0.6667, 0.8333, 0.4058], ["C", 0.5, 1.0, 0.4058], ["C", 0.6667, 0.3333, 0.4058], ["C", 0.8333, 0.6667, 0.4058], ["C", 0.8333, 0.1667, 0.4058], ["Si", 1.0, 0.5, 0.3659], ["Si", 0.1667, 0.8333, 0.3659], ["Si", 0.0, 0.0, 0.3659], ["Si", 0.1667, 0.3333, 0.3659], ["Si", 0.3333, 0.6667, 0.3659], ["Si", 0.3333, 0.1667, 0.3659], ["Si", 0.5, 0.5, 0.3659], ["Si", 0.6667, 0.8333, 0.3659], ["Si", 0.5, 1.0, 0.3659], ["Si", 0.6667, 0.3333, 0.3659], ["Si", 0.8333, 0.6667, 0.3659], ["Si", 0.8333, 0.1667, 0.3659], ["C", 0.1667, 0.6667, 0.3526], ["C", 0.3333, 0.0, 0.3526], ["C", 0.1667, 0.1667, 0.3526], ["C", 0.3333, 0.5, 0.3526], ["C", 0.5, 0.8333, 0.3526], ["C", 0.5, 0.3333, 0.3526], ["C", 0.6667, 0.6667, 0.3526], ["C", 0.8333, 0.0, 0.3526], ["C", 0.6667, 0.1667, 0.3526], ["C", 0.8333, 0.5, 0.3526], ["C", 0.0, 0.8333, 0.3526], ["C", 0.0, 0.3333, 0.3526], ["H", 0.1667, 0.6667, 0.33], ["H", 0.3333, 0.0, 0.33], ["H", 0.1667, 0.1667, 0.33], ["H", 0.3333, 0.5, 0.33], ["H", 0.5, 0.8333, 0.33], ["H", 0.5, 0.3333, 0.33], ["H", 0.6667, 0.6667, 0.33], ["H", 0.8333, 0.0, 0.33], ["H", 0.6667, 0.1667, 0.33], ["H", 0.8333, 0.5, 0.33], ["H", 0.0, 0.8333, 0.33], ["H", 0.0, 0.3333, 0.33], ["Si", 0.999, 0.5006, 0.0011], ["Si", 0.1699, 0.8365, 0.0002], ["Si", 0.9951, 0.9989, 0.0], ["Si", 0.1628, 0.3304, 0.9989], ["Si", 0.3356, 0.6654, 0.9988], ["Si", 0.3337, 0.1645, 0.9997], ["Si", 0.501, 0.5059, 0.9985], ["Si", 0.6686, 0.836, 0.0012], ["Si", 0.499, 0.9998, 0.0009], ["Si", 0.6688, 0.3351, 0.0006], ["Si", 0.8337, 0.665, 0.0008], ["Si", 0.8315, 0.1646, 0.0005], ["C", 0.169, 0.6678, 0.0122], ["C", 0.3341, 0.0007, 0.0146], ["C", 0.1659, 0.1652, 0.012], ["C", 0.3312, 0.4975, 0.0125], ["C", 0.4997, 0.8329, 0.0131], ["C", 0.4999, 0.3359, 0.0115], ["C", 0.6679, 0.6679, 0.0131], ["C", 0.8335, 0.0013, 0.0148], ["C", 0.6661, 0.167, 0.0131], ["C", 0.8332, 0.5001, 0.015], ["C", 0.0006, 0.834, 0.0125], ["C", 0.9988, 0.3329, 0.0129], ["Si", 0.1675, 0.667, 0.0527], ["Si", 0.3333, 0.0, 0.0536], ["Si", 0.1665, 0.1663, 0.0526], ["Si", 0.3327, 0.4992, 0.0526], ["Si", 0.4996, 0.833, 0.053], ["Si", 0.4998, 0.3341, 0.0524], ["Si", 0.6668, 0.6666, 0.053], ["Si", 0.8335, 0.0003, 0.0537], ["Si", 0.6666, 0.1667, 0.0531], ["Si", 0.8331, 0.4999, 0.0538], ["Si", 0.0001, 0.8336, 0.0529], ["Si", 0.9997, 0.333, 0.0529], ["C", 0.1667, 0.5, 0.0663], ["C", 0.3333, 0.8333, 0.0663], ["C", 0.1667, 1.0, 0.0663], ["C", 0.3333, 0.3333, 0.0663], ["C", 0.5, 0.6667, 0.0663], ["C", 0.5, 0.1667, 0.0663], ["C", 0.6667, 0.5, 0.0663], ["C", 0.8333, 0.8333, 0.0663], ["C", 0.6667, 1.0, 0.0663], ["C", 0.8333, 0.3333, 0.0663], ["C", 0.0, 0.6667, 0.0663], ["C", 0.0, 0.1667, 0.0663], ["Si", 0.1667, 0.5, 0.1063], ["Si", 0.3333, 0.8333, 0.1063], ["Si", 0.1667, 1.0, 0.1063], ["Si", 0.3333, 0.3333, 0.1063], ["Si", 0.5, 0.6667, 0.1063], ["Si", 0.5, 0.1667, 0.1063], ["Si", 0.6667, 0.5, 0.1063], ["Si", 0.8333, 0.8333, 0.1063], ["Si", 0.6667, 1.0, 0.1063], ["Si", 0.8333, 0.3333, 0.1063], ["Si", 0.0, 0.6667, 0.1063], ["Si", 0.0, 0.1667, 0.1063], ["C", 0.1667, 0.6667, 0.1196], ["C", 0.3333, 0.0, 0.1196], ["C", 0.1667, 0.1667, 0.1196], ["C", 0.3333, 0.5, 0.1196], ["C", 0.5, 0.8333, 0.1196], ["C", 0.5, 0.3333, 0.1196], ["C", 0.6667, 0.6667, 0.1196], ["C", 0.8333, 0.0, 0.1196], ["C", 0.6667, 0.1667, 0.1196], ["C", 0.8333, 0.5, 0.1196], ["C", 0.0, 0.8333, 0.1196], ["C", 0.0, 0.3333, 0.1196], ["Si", 0.1667, 0.6667, 0.1595], ["Si", 0.3333, 0.0, 0.1595], ["Si", 0.1667, 0.1667, 0.1595], ["Si", 0.3333, 0.5, 0.1595], ["Si", 0.5, 0.8333, 0.1595], ["Si", 0.5, 0.3333, 0.1595], ["Si", 0.6667, 0.6667, 0.1595], ["Si", 0.8333, 0.0, 0.1595], ["Si", 0.6667, 0.1667, 0.1595], ["Si", 0.8333, 0.5, 0.1595], ["Si", 0.0, 0.8333, 0.1595], ["Si", 0.0, 0.3333, 0.1595], ["C", 1.0, 0.5, 0.1726], ["C", 0.1667, 0.8333, 0.1726], ["C", 0.0, 0.0, 0.1726], ["C", 0.1667, 0.3333, 0.1726], ["C", 0.3333, 0.6667, 0.1726], ["C", 0.3333, 0.1667, 0.1726], ["C", 0.5, 0.5, 0.1726], ["C", 0.6667, 0.8333, 0.1726], ["C", 0.5, 1.0, 0.1726], ["C", 0.6667, 0.3333, 0.1726], ["C", 0.8333, 0.6667, 0.1726], ["C", 0.8333, 0.1667, 0.1726], ["Si", 1.0, 0.5, 0.2126], ["Si", 0.1667, 0.8333, 0.2126], ["Si", 0.0, 0.0, 0.2126], ["Si", 0.1667, 0.3333, 0.2126], ["Si", 0.3333, 0.6667, 0.2126], ["Si", 0.3333, 0.1667, 0.2126], ["Si", 0.5, 0.5, 0.2126], ["Si", 0.6667, 0.8333, 0.2126], ["Si", 0.5, 1.0, 0.2126], ["Si", 0.6667, 0.3333, 0.2126], ["Si", 0.8333, 0.6667, 0.2126], ["Si", 0.8333, 0.1667, 0.2126], ["C", 0.1667, 0.6667, 0.2259], ["C", 0.3333, 0.0, 0.2259], ["C", 0.1667, 0.1667, 0.2259], ["C", 0.3333, 0.5, 0.2259], ["C", 0.5, 0.8333, 0.2259], ["C", 0.5, 0.3333, 0.2259], ["C", 0.6667, 0.6667, 0.2259], ["C", 0.8333, 0.0, 0.2259], ["C", 0.6667, 0.1667, 0.2259], ["C", 0.8333, 0.5, 0.2259], ["C", 0.0, 0.8333, 0.2259], ["C", 0.0, 0.3333, 0.2259], ["H", 0.1667, 0.6667, 0.2485], ["H", 0.3333, 0.0, 0.2485], ["H", 0.1667, 0.1667, 0.2485], ["H", 0.3333, 0.5, 0.2485], ["H", 0.5, 0.8333, 0.2485], ["H", 0.5, 0.3333, 0.2485], ["H", 0.6667, 0.6667, 0.2485], ["H", 0.8333, 0.0, 0.2485], ["H", 0.6667, 0.1667, 0.2485], ["H", 0.8333, 0.5, 0.2485], ["H", 0.0, 0.8333, 0.2485], ["H", 0.0, 0.3333, 0.2485], ["O", 0.5509, 0.5096, 0.8613], ["Sr", 0.2634, 0.3835, 0.6867], ["Si", 0.1605, 0.4969, 0.6267], ["Sr", 0.7061, 0.8059, 0.8784], ["Sr", 0.2079, 0.9341, 0.7461], ["O", 0.2908, 0.82, 0.7837], ["O", 0.3357, 0.1415, 0.9652], ["O", 0.0634, 0.9694, 0.7083], ["O", 0.9953, 0.8726, 0.6578], ["O", 0.5818, 0.2832, 0.8831], ["O", 0.8362, 0.7267, 0.9058], ["O", 0.7754, 0.7857, 0.7405], ["O", 0.3647, 0.3969, 0.8159], ["O", 0.3496, 0.661, 0.9644], ["O", 0.9645, 0.9922, 0.9654], ["Sr", 0.2466, 0.6342, 0.898], ["O", 0.8589, 0.7007, 0.6123], ["O", 0.3869, 0.0467, 0.6597], ["Si", 0.147, 0.3406, 0.9309], ["O", 0.0218, 0.2181, 0.8603], ["O", 0.1434, 0.4805, 0.6596], ["O", 0.9148, 0.5594, 0.8109], ["O", 0.6455, 0.9926, 0.7485], ["Si", 0.8954, 0.6225, 0.8965], ["Si", 0.2732, 0.9188, 0.8079], ["O", 0.6657, 0.3052, 0.6128], ["O", 0.4755, 0.8449, 0.6564], ["O", 0.2921, 0.3011, 0.8672], ["O", 0.7129, 0.5442, 0.6586], ["Si", 0.5616, 0.4949, 0.6454], ["Si", 0.6672, 0.1601, 0.6231], ["O", 0.9412, 0.79, 0.7839], ["O", 0.0603, 0.35, 0.7215], ["Si", 0.5019, 0.9967, 0.6694], ["O", 0.3306, 0.9884, 0.9192], ["O", 0.1103, 0.0285, 0.8732], ["Sr", 0.837, 0.7091, 0.6944], ["O", 0.8229, 0.1398, 0.9659], ["Si", 0.8368, 0.5007, 0.9541], ["O", 0.6894, 0.8227, 0.6777], ["Sr", 0.7815, 0.2264, 0.9048], ["O", 0.3121, 0.4698, 0.9254], ["Si", 0.8384, 0.693, 0.757], ["O", 0.4839, 0.0018, 0.9663], ["O", 0.8382, 0.6454, 0.9663], ["Sr", 0.3614, 0.0733, 0.8716], ["Si", 0.9427, 0.7317, 0.8166], ["O", 0.523, 0.0204, 0.6109], ["Sr", 0.9045, 0.2982, 0.6795], ["O", 0.0175, 0.4959, 0.6126], ["Si", 0.3437, 0.001, 0.9521], ["O", 0.6437, 0.8137, 0.6176], ["O", 0.5145, 0.7207, 0.9178], ["Si", 0.1315, 0.1843, 0.8787], ["O", 0.3355, 0.1605, 0.6134], ["O", 0.0678, 0.7044, 0.8955], ["O", 0.882, 0.3334, 0.8388], ["O", 0.4043, 0.9695, 0.8302], ["Si", 0.4405, 0.6089, 0.9427], ["O", 0.7309, 0.0669, 0.8609], ["O", 0.1182, 0.8086, 0.8247], ["O", 0.1304, 0.1996, 0.9134], ["Sr", 0.6143, 0.0213, 0.7997], ["Si", 0.3484, 0.1652, 0.6472], ["O", 0.143, 0.3135, 0.9649], ["Si", 0.5823, 0.7751, 0.6514], ["O", 0.8347, 0.488, 0.9207], ["O", 0.8159, 0.1694, 0.6121], ["O", 0.3393, 0.5003, 0.7332], ["O", 0.8127, 0.5262, 0.869], ["Si", 0.05, 0.0242, 0.6778], ["O", 0.7404, 0.2871, 0.7901], ["Sr", 0.9007, 0.4359, 0.752], ["O", 0.1281, 0.4554, 0.7732], ["Si", 0.1799, 0.3904, 0.7476], ["O", 0.4507, 0.3308, 0.6576], ["O", 0.0418, 0.3866, 0.9166], ["O", 0.2644, 0.0536, 0.7941], ["O", 0.1408, 0.8393, 0.6128], ["Sr", 0.0578, 0.9224, 0.921], ["Si", 0.8184, 0.9947, 0.9516], ["Sr", 0.9155, 0.0683, 0.7343], ["O", 0.1658, 0.3557, 0.6128], ["O", 0.4854, 0.5938, 0.6551], ["Si", 0.6407, 0.4207, 0.8632], ["O", 0.9566, 0.6807, 0.7361], ["Si", 0.7965, 0.3879, 0.8176], ["O", 0.5064, 0.9844, 0.7031], ["Sr", 0.1283, 0.1698, 0.8071], ["O", 0.6828, 0.8534, 0.9669], ["O", 0.2026, 0.1369, 0.6625], ["Sr", 0.5418, 0.7527, 0.7263], ["Sr", 0.5, 0.3209, 0.7812], ["O", 0.5318, 0.4879, 0.6117], ["O", 0.8208, 0.0052, 0.9187], ["O", 0.4802, 0.1222, 0.7472], ["Si", 0.3849, 0.4518, 0.8482], ["O", 0.1619, 0.2329, 0.7568], ["O", 0.8426, 0.7583, 0.8367], ["Sr", 0.1874, 0.5952, 0.814], ["O", 0.645, 0.3702, 0.8301], ["O", 0.6577, 0.1342, 0.657], ["Si", 0.9987, 0.8464, 0.6245], ["O", 0.0015, 0.9887, 0.6112], ["O", 0.875, 0.1083, 0.8121], ["Si", 0.5972, 0.0958, 0.7312], ["O", 0.9667, 0.1129, 0.6801], ["O", 0.9806, 0.503, 0.9668], ["O", 0.7135, 0.5313, 0.7641], ["O", 0.694, 0.3546, 0.9661], ["O", 0.3029, 0.6401, 0.613], ["O", 0.5078, 0.5351, 0.9643], ["Si", 0.8704, 0.1708, 0.8426], ["O", 0.3322, 0.5682, 0.8536], ["O", 0.1921, 0.8608, 0.9656], ["O", 0.7421, 0.2343, 0.7192]]}, "definitions": "The barrier for holes is the channel's valence edge less the insulator's, and that for electrons is the insulator's conduction edge less the channel's. By our own rule, the glass's valence edge passes over one filled level for every 20 anions, which in oxides usually puts it 0.2 to 0.7 eV under the highest, and with nitrogen can put it further. Its conduction edge passes over up to as many empty levels that are spread over fewer than ten atoms.", "run_times": ["r²SCAN and HSE06 on the channel's crystal (8 atoms): 8 s on 16 vCPUs (Intel Xeon).", "melt, quench and vibrations of the glass with PET-MAD, 6 runs (112 atoms): 1,061 to 1,990 s each on 4 vCPUs (AMD EPYC, Intel Xeon).", "r²SCAN relaxation of the glass in the DFT code, 6 runs (112 atoms): 178 to 519 s each on 16 vCPUs (AMD EPYC, Intel Xeon).", "levels of the glass in the DFT code, once with HSE06 and twice with dielectric-dependent PBE0, 6 runs (112 atoms): 252 to 807 s each on 16 vCPUs (AMD EPYC).", "melt and quench of the insulator on the channel with PET-MAD, 10 runs (284 atoms): 754 to 1,979 s each on 16 vCPUs (AMD EPYC, Intel Xeon).", "r²SCAN relaxation of the stack in the DFT code, 10 runs (380 atoms): 244 to 595 s each on 16 vCPUs (AMD EPYC, Intel Xeon)."]}